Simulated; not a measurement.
{"formula": "LiTlCuBr4", "space_group": "P-1", "property": "electric field gradients and quadrupole couplings", "method": {"name": "r²SCAN+U+rVV10 (U = 3 eV on Cu)", "program": "dft", "known_error": "In our tests on 74 crystals, none a known magnet or with a U, 83 quadrupole couplings lay typically 10% from the measured ones, but small ones can be far off, and in four salts with nearly degenerate d orbitals Fe's Mössbauer splittings were mostly 1.6 to 3 times too large."}, "notes": ["The gradients are for atoms at rest. Vzz is the tensor's principal value of largest size. A coupling is the size of eQVzz/h, for the isotope's tabulated quadrupole moment Q (Stone, IAEA, INDC(NDS)-0833, 2021). A site's number counts its element's sites in the structure's order.", "Spin–orbit coupling is left out, which can move the gradients at and beside Tl. In our tests it moved some heavy elements' by next to nothing, and Bi's in Bi₂Se₃ by over half.", "We haven't compared a gradient at Tl with measurement, so the known error doesn't cover it.", "The gradients are those of the magnetic state, whose order, uneven filling of the orbitals or slight distortion can give a site a gradient or an asymmetry that the structure's symmetry forbids. Where it makes a site's atoms differ, the largest is given. An NQR line leaves out the hyperfine field of that order, which would split it.", "The remaining notes are on the crystal's structure and ground state.", "In our tests on five chlorides and bromides, the gap in r²SCAN with a U was up to 1.5 eV too narrow.", "r²SCAN+U+rVV10 can choose the wrong magnetic order, or give one to a crystal that really has none.", "Where Cu is beyond divalent, the gap and the moments can be false: r²SCAN with a U gave both to LaCuO₃, whose films are paramagnetic metals (Wang et al., arXiv:2504.07369, 2025).", "With a U, an order of the d orbitals can distort a crystal far more than it really does."], "caution": "The crystal's structure or ground state is in some doubt; see the notes after the results.", "structure": {"cell": {"a": 6.667, "b": 7.983, "c": 8.354, "alpha": 111.13, "beta": 105.3, "gamma": 90.94}, "sites": [["Li", "2i", 0.2259, 0.3514, 0.3671], ["Tl", "2i", 0.2216, 0.2155, 0.8504], ["Cu", "2i", 0.325, 0.7129, 0.7515], ["Br", "2i", 0.0584, 0.7922, 0.5457], ["Br", "2i", 0.0954, 0.6326, 0.8934], ["Br", "2i", 0.3947, 0.0749, 0.2099], ["Br", "2i", 0.4892, 0.5496, 0.2918]], "relaxed_in": "r²SCAN+U+rVV10 (U = 3 eV on Cu)", "starting_structure": "a calculated one from the Alexandria database"}, "values": {"sites": {"Li": {"Vzz_1e21_V_per_m2": 0.055, "asymmetry": 0.68, "isotope": "7Li", "quadrupole_coupling_size_MHz": 0.053, "highest_NQR_line_MHz": 0.029}, "Tl": {"Vzz_1e21_V_per_m2": 5.14, "asymmetry": 0.64}, "Cu": {"Vzz_1e21_V_per_m2": -10.5, "asymmetry": 0.36, "Vzz_axis": "at 71° to its shortest bond (to Br)", "isotope": "63Cu", "quadrupole_coupling_size_MHz": 55.7, "highest_NQR_line_MHz": 28.4}, "Br1": {"Vzz_1e21_V_per_m2": 25.9, "asymmetry": 0.17, "isotope": "79Br", "quadrupole_coupling_size_MHz": 193, "highest_NQR_line_MHz": 97.0}, "Br2": {"Vzz_1e21_V_per_m2": 26.9, "asymmetry": 0.02, "isotope": "79Br", "quadrupole_coupling_size_MHz": 201, "highest_NQR_line_MHz": 100}, "Br3": {"Vzz_1e21_V_per_m2": 23.8, "asymmetry": 0.27, "isotope": "79Br", "quadrupole_coupling_size_MHz": 178, "highest_NQR_line_MHz": 89.8}, "Br4": {"Vzz_1e21_V_per_m2": 20.2, "asymmetry": 0.13, "isotope": "79Br", "quadrupole_coupling_size_MHz": 151, "highest_NQR_line_MHz": 75.6}}}, "ground_state": {"method": "r²SCAN+U+rVV10", "program": "dft", "energy_above_hull_meV_per_atom": 57, "magnetic_order": "antiferromagnetic"}, "notes_on_the_results": {"notes": ["By Löwdin's projections, Cu's d orbitals hold 9.54 electrons, and dxy + dx²−y² − (dxz + dyz)/2 − dz² is −0.41, with z along the axis of Vzz. These counts move charge from anions to cations, so they compare only between sites with like neighbours, and to about 0.03 electron. A positive imbalance makes Vzz more positive, but uneven p orbitals, which aren't counted, often outweigh it.", "The remaining notes are on the crystal's structure and ground state.", "The crystal's relaxation began in space group P2_1/m with 14 atoms in the primitive cell, and didn't keep that symmetry.", "The electrons with a U may settle in several states, and this is the lowest that a search found in this cell."]}, "run_times": {"this_property": ["r²SCAN+U+rVV10 single point with electric field gradients (28 atoms, 63 k-points, spin-polarised): 48 s on 16 vCPUs (AMD EPYC).", "r²SCAN+U+rVV10 single point (28 atoms, 63 k-points, spin-polarised): 54 s on 16 vCPUs (AMD EPYC).", "Together these used 27 vCPU-minutes."]}}